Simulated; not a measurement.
{"formula": "K5SiO4(OH)", "space_group": "C2/m", "property": "relaxed structure and formation energy", "method": {"name": "r²SCAN", "program": "dft", "known_error": "On oxides and halides in our tests, it missed measured formation enthalpies by 0.07 eV per atom and volumes by 1% on average. Its competing phases and elements may have used any of our builds. Put on one zero, their energies agreed within 0.13 meV per atom in nine of ten, but about one magnetic run in fifty ended in another state."}, "notes": ["A learned potential took the relaxation's first steps, and DFT finished it. No distortion of lower symmetry was looked for, except any that an order of spins or orbitals brings, so the crystal may be unstable against one.", "The hull is built from a list of measured and predicted phases of these elements, in the same method. Most of those were relaxed by a learned potential and then loosely by DFT, which in a few left the potential's cell as it was.", "A label such as K1 counts that element's sites, in the structure's order.", "Our list of phases has no other structure of this formula, so none was compared.", "The gap in r²SCAN is typically 20 to 30% too narrow, by our tests."], "values": {"formation_energy_eV_per_atom": -2.027, "energy_above_hull_meV_per_atom": 0, "cohesive_energy_eV_per_atom": 4.15, "band_gap_eV": 3.8, "gap_is_direct": false, "least_direct_gap_eV": 3.87, "density_g_per_cm3": 2.55, "volume_Å3_per_atom": 16.52, "magnetic_order": "none", "dimensions_of_bonding": 3, "is_polar": false, "nearest_neighbours_Å": {"H–O": 0.96, "Si–O": 1.65, "K–O": 2.59}, "neighbours": {"K1": "6 O (2 at 2.63, 2 at 2.67 and 2 at 2.97 Å)", "K2": "5 O at 2.59 to 2.88 Å", "K3": "5 O (1 at 2.65 and 4 at 2.81 Å) [1 more O at 3.49 Å]", "K4": "6 O at 2.66 to 3.20 Å and 1 K at 3.21 Å [1 more O at 3.50 Å]", "H": "1 O at 0.96 Å, facing 2 O at 2.83 Å (O–H···O 139°, beyond van der Waals contact)", "Si": "4 O at 1.65 Å [SiO₄ tetrahedron]", "O1": "1 H at 0.96 Å and 6 K (2 at 2.67, 2 at 2.82 and 2 at 2.83 Å)", "O2": "1 Si at 1.65 Å and 6 K at 2.65 to 2.97 Å", "O3": "1 Si at 1.65 Å and 4 K (1 at 2.59, 1 at 2.68 and 2 at 2.80 Å)", "O4": "1 Si at 1.65 Å and 6 K (5 at 2.63 to 2.81 and 1 at 3.20 Å)"}, "shortest_distances_of_other_pairs_Å": {"K–Si": 3.18, "K–K": 3.19}, "lowest_mixture_of_other_formulas": [{"formula": "K4SiO4", "space_group": "P2_1/c", "share_of_atoms": 0.75, "formation_energy_eV_per_atom": -2.212, "structure_is_from": "the Materials Project"}, {"formula": "KOH", "space_group": "P2_1/c", "share_of_atoms": 0.25, "formation_energy_eV_per_atom": -1.441, "structure_is_from": "the Materials Project"}], "energy_above_that_mixture_meV_per_atom": -8}, "structure": {"cell": {"a": 7.041, "b": 10.273, "c": 11.445, "beta": 106.68}, "sites": [["K", "4g", 0, 0.1908, 0], ["K", "4i", 0.2232, 0, 0.4655], ["K", "4i", 0.2897, 0, 0.8993], ["K", "8j", 0.1531, 0.2605, 0.3046], ["H", "4h", 0, 0.292, 0.5], ["Si", "4i", 0.3299, 0, 0.1976], ["O", "4h", 0, 0.1982, 0.5], ["O", "4i", 0.0982, 0, 0.2031], ["O", "4i", 0.4854, 0, 0.3358], ["O", "8j", 0.1277, 0.3697, 0.8759]], "relaxed_in": "r²SCAN", "before_relaxation": {"source": "a guess, made by putting other elements into another crystal's structure, and relaxing or resizing it with learned potentials", "space_group": "C2/m", "cell": {"a": 7.029, "b": 10.333, "c": 11.452, "beta": 106.92}, "sites": [["K", "4g", 0, 0.1915, 0], ["K", "4i", 0.2223, 0, 0.4633], ["K", "4i", 0.2878, 0, 0.8989], ["K", "8j", 0.155, 0.2627, 0.3054], ["H", "4h", 0, 0.2901, 0.5], ["Si", "4i", 0.3309, 0, 0.1975], ["O", "4h", 0, 0.1969, 0.5], ["O", "4i", 0.099, 0, 0.2035], ["O", "4i", 0.4882, 0, 0.3356], ["O", "8j", 0.1274, 0.3704, 0.8764]]}}, "notes_on_the_results": {"notes": ["The formation energy is relative to bcc K, H₂ molecules, diamond Si and O₂ molecules.", "The relaxed crystal is itself among the listed phases, one built by analogy with a form of Rb₅HSiO₅.", "No moments survive from a start with parallel spins.", "The band gap is indirect, from the zone-boundary point k = (0, 1, 0) to Γ. The least direct gap lies at Γ. Here k is in the reciprocal axes of the conventional cell."]}, "run_times": {"relaxation_and_ground_state": ["The learned potential PET-MAD, first guess at the structure, which DFT may not use (24 atoms): 19 s on 4 vCPUs (AMD EPYC).", "r²SCAN single point, 2 runs (24 atoms): 7 s (96 k-points) and 12 s (32 k-points, spin-polarised) on 16 vCPUs.", "r²SCAN relaxation (24 atoms, 32 k-points, 4 steps): 5 s on 16 vCPUs (AMD EPYC).", "r²SCAN single point with band energies, 2 runs (24 atoms, 30 k-points): 8 s (bands at 76 k-points) and 15 s (bands at 34 k-points) on 16 vCPUs.", "Together these used 14 vCPU-minutes."]}}